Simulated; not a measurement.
{"formula": "TaN", "space_group": "I4_1md", "property": "Seebeck coefficient against doping and temperature", "of": {"carriers": "electrons"}, "method": {"name": "Boltzmann equation at a constant relaxation time, on r²SCAN's bands with spin–orbit coupling", "program": "The DFT code and BoltzTraP2 26.3.1", "known_error": "In our tests on 18 doped crystals with gaps under 1 eV in r²SCAN, it missed 76 measured coefficients by 24 μV/K in the median, and nine in ten by under 100."}, "notes": ["BoltzTraP2 interpolated the bands from 612 k-points that symmetry leaves distinct, and misses further points near the edges by about 1 meV.", "The undoped values hang on the gap, and the coefficient above all on the assumption that electrons and holes have the same relaxation time. At 300 K they hold only for a perfect crystal, since a real one's defects can outnumber so few carriers. At 300 K the coefficient can be tens of μV/K off, since the sums count no state over 18 kT from the Fermi level.", "Each mass is that of one parabolic band with as many electrons and the same conductivity or Seebeck coefficient. Those are of the electrons alone, and count the undoped crystal's own among them.", "The values without an axis are for grains of all orientations side by side.", "While one sign of carrier conducts, the coefficient depends on how the relaxation time changes with energy, and not on its length. The second set of values has scattering in proportion to the density of states, which in doped crystals missed measurements by more, nearly always falling short, and sometimes had the wrong sign.", "Doping only moves the Fermi level in the static crystal's bands, which is crude at 10²¹ per cm³. Phonon drag and polarons are left out, and whether the crystal can be so doped or so heated isn't calculated.", "The remaining notes are on the crystal's structure and ground state.", "With spin–orbit coupling a gap in r²SCAN is usually too narrow, so it needn't be nearer the real one than the gap without."], "caution": "Some of these results are doubtful; see the notes after them.", "values": {"net_doping_per_cm3": [1e+18, 1e+19, 1e+20, 1e+21], "seebeck_coefficient_microvolt_per_K": {"300 K": [-524, -328, -154, -67], "600 K": [-496, -448, -263, -128], "900 K": [37, -375, -337, -175]}, "seebeck_coefficient_with_scattering_by_density_of_states_microvolt_per_K": {"300 K": [-458, -264, -97, -14], "600 K": [110, -342, -172, -42], "900 K": [304, 153, -212, -79]}, "seebeck_coefficient_by_axis_microvolt_per_K": {"a": {"300 K": [-526, -330, -156, -71], "600 K": [-476, -454, -270, -134], "900 K": [68, -362, -344, -181]}, "c": {"300 K": [-520, -324, -148, -58], "600 K": [-542, -435, -248, -114], "900 K": [-63, -406, -319, -159]}}, "conductivity_over_relaxation_time_1e18_per_ohm_m_s": {"300 K": [0.061, 0.61, 5.9, 50], "600 K": [0.066, 0.55, 5.4, 48], "900 K": [0.45, 0.62, 4.9, 45]}, "conductivity_over_relaxation_time_by_axis_1e18_per_ohm_m_s": {"a": {"300 K": [0.06, 0.6, 5.8, 53], "600 K": [0.068, 0.56, 5.5, 51], "900 K": [0.51, 0.67, 5.2, 49]}, "c": {"300 K": [0.064, 0.64, 6.1, 44], "600 K": [0.061, 0.54, 5.2, 41], "900 K": [0.32, 0.54, 4.4, 37]}}, "undoped_seebeck_coefficient_microvolt_per_K": {"300 K": 384, "600 K": 178, "900 K": 106}, "undoped_seebeck_coefficient_with_scattering_by_density_of_states_microvolt_per_K": {"300 K": 847, "600 K": 444, "900 K": 301}, "undoped_seebeck_coefficient_by_axis_microvolt_per_K": {"a": {"300 K": 479, "600 K": 224, "900 K": 133}, "c": {"300 K": 59, "600 K": 22, "900 K": 13}}, "undoped_conductivity_over_relaxation_time_1e18_per_ohm_m_s": {"300 K": 9.9e-05, "600 K": 0.046, "900 K": 0.47}, "undoped_conductivity_over_relaxation_time_by_axis_1e18_per_ohm_m_s": {"a": {"300 K": 0.00011, "600 K": 0.053, "900 K": 0.55}, "c": {"300 K": 6.7e-05, "600 K": 0.031, "900 K": 0.32}}, "undoped_carriers_of_each_sign_per_cm3": {"300 K": 440000000000000.0, "600 K": 2.3e+17, "900 K": 2.8e+18}, "fermi_level_above_the_conduction_band_bottom_eV": {"300 K": [-0.09, -0.03, 0.05, 0.22], "600 K": [-0.24, -0.12, 0.0, 0.19], "900 K": [-0.34, -0.25, -0.07, 0.15]}, "conductivity_mass_in_electron_masses": {"300 K": [0.46, 0.46, 0.48, 0.56], "600 K": [0.51, 0.51, 0.52, 0.59], "900 K": [0.56, 0.57, 0.57, 0.63]}, "seebeck_mass_in_electron_masses": {"300 K": [1.3, 1.3, 1.4, 2.3], "600 K": [1.6, 1.7, 1.7, 2.5], "900 K": [2.1, 2.1, 2.1, 2.6]}, "highest_power_factor_over_relaxation_time_1e10_W_per_m_K2_s": {"300 K": 22, "600 K": 79, "900 K": 140}, "doping_at_that_power_factor_per_cm3": {"300 K": 1e+21, "600 K": 1e+21, "900 K": 1e+21}, "seebeck_coefficient_at_that_power_factor_microvolt_per_K": {"300 K": -67, "600 K": -128, "900 K": -175}, "with_a_coefficient_of_at_least_100_microvolt_per_K": {"highest_power_factor_over_relaxation_time_1e10_W_per_m_K2_s": {"300 K": 16}, "doping_at_that_power_factor_per_cm3": {"300 K": 3e+20}, "seebeck_coefficient_at_that_power_factor_microvolt_per_K": {"300 K": -100}}, "gap_of_these_bands_eV": 0.52}, "structure": {"cell": {"a": 2.901, "c": 10.239}, "sites": [["Ta", "4a", 0, 0, 0], ["N", "4a", 0, 0, 0.4185]], "relaxed_in": "r²SCAN", "starting_structure": "a calculated one from the Alexandria database"}, "ground_state": {"method": "r²SCAN", "program": "dft", "energy_above_hull_meV_per_atom": 60, "magnetic_order": "none"}, "notes_on_the_results": {"notes": ["The undoped crystal's own electrons and holes change the coefficient by 10 μV/K or more up to 10¹⁸ per cm³ at 600 K and up to 10¹⁹ at 900 K, and the second set's often at heavier doping and lower temperature too. Those values, of which some even have their sign reversed, hang on the gap, and on giving electrons and holes the same relaxation time. r²SCAN usually makes a gap too narrow. HSE06 gives these bands a gap of 0.75 eV.", "The bands have a gap of 0.52 eV, against a gap of 0.75 eV without spin–orbit coupling.", "Within 0.3 eV of their bottom, the conduction bands have minima at a point near k = (0.24, 0.24, 0) (4 valleys, in one spin–orbit branch), at a point near k = (0.22, 0.22, 0) (4 valleys, in one spin–orbit branch, 0.11 eV higher) and at a point near k = (0.32, 0, 1) (4 valleys, in one spin–orbit branch, 0.15 eV higher). Here k is in the reciprocal axes of the conventional cell. Valleys with a barrier of under 15 meV between them count as one. Where the coupling parts the spins, a valley that is named for a point may lie beside it.", "The highest power factor is sought among the dopings of 10¹⁷ to 10²¹ per cm³ that give the coefficient the carriers' own sign, and leave the Fermi level within 0.5 eV of the gap. At 300, 600 and 900 K it is still rising at one of those limits. At 300 K its coefficient is under 100 μV/K in size, so the carriers' own conduction of heat would leave a poor thermoelectric.", "The remaining notes are on the crystal's structure and ground state.", "The crystal lies 60 meV per atom above another structure of this formula, a measured one (COD 2106407) in space group P-62m.", "At its size, the gap in r²SCAN is typically 20 to 40% too narrow, by our tests, and can be under half the real one."]}, "run_times": {"this_property": ["r²SCAN+SOC single point with band energies, 2 runs (4 atoms, 400 k-points): 21 s (bands at 30 k-points) and 22 s (bands at 100 k-points) on 4 vCPUs (Intel Xeon).", "r²SCAN+SOC single point with band energies, 2 runs (4 atoms, 400 k-points): 11 s (bands at 257 k-points) and 16 s (bands at 261 k-points) on 16 vCPUs (Intel Xeon).", "BoltzTraP2, band interpolation and Boltzmann transport (4 atoms, 8 bands, 612 irreducible k-points): 50 s on 4 vCPUs (AMD EPYC).", "BoltzTraP2, band interpolation and search for valleys (4 atoms, 8 bands, 612 irreducible k-points): 43 s on 4 vCPUs (AMD EPYC).", "Together these used 16 vCPU-minutes."]}}